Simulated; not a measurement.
{"formula": "Ba5(BO3)3Cl", "space_group": "C222_1", "property": "Bader charges", "method": {"name": "r²SCAN, with Bader's analysis of the density", "program": "our DFT code", "known_error": "In our tests on over 100 crystals, our DFT code's and VASP's mean charges of an element differed by 0.01 e in the median, and by about 0.3 e at most, in perchlorates, where our DFT code's match a calculation with all the electrons."}, "notes": ["A Bader charge is not an oxidation state: in a salt it's usually smaller, and in an alloy it also counts how the atoms share the space.", "Our own script averages the atoms' charges, and gives any maximum of the density on a bond between two like atoms of a non-metal or metalloid to those atoms.", "The remaining notes are on the crystal's structure and ground state.", "The gap in r²SCAN is typically 20 to 30% too narrow, by our tests."], "values": {"mean_charges_e": {"Ba": 1.61, "B": 2.38, "O": -1.6, "Cl": -0.81}, "mean_basin_volumes_Å3": {"Ba": 24.5, "B": 1.8, "O": 16.7, "Cl": 30.5}}, "structure": {"cell": {"a": 10.491, "b": 14.918, "c": 7.914}, "sites": [["Ba", "4a", 0.2392, 0, 0], ["Ba", "4b", 0, 0.3631, 0.25], ["Ba", "4b", 0, 0.6411, 0.25], ["Ba", "8c", 0.1349, 0.1297, 0.5575], ["B", "4a", 0.6267, 0, 0], ["B", "8c", 0.1945, 0.2095, 0.9692], ["O", "4a", 0.4938, 0, 0], ["O", "8c", 0.1208, 0.1492, 0.8804], ["O", "8c", 0.1433, 0.2917, 0.0142], ["O", "8c", 0.1796, 0.3117, 0.5098], ["O", "8c", 0.1901, 0.4992, 0.8471], ["Cl", "4b", 0, 0.0471, 0.25]], "relaxed_in": "r²SCAN", "starting_structure": "a calculated one from the Materials Project"}, "ground_state": {"method": "r²SCAN", "program": "our DFT code", "energy_above_hull_meV_per_atom": 0, "magnetic_order": "none"}, "run_times": {"this_property": ["Our DFT code, r²SCAN single point with Bader charges (36 atoms, 72 k-points): 39 s on 16 vCPUs (AMD EPYC)."]}}